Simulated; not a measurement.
{"formula": "Ra2GaGeN", "space_group": "P2_1/m", "property": "refractive index and optical absorption", "method": {"name": "r²SCAN+rVV10 by independent particles, moved to HSE06's gap, without excitons, local fields, phonons or spin–orbit coupling", "program": "dft", "known_error": "In our tests on 54 crystals with direct gaps over 1.2 eV, it missed the refractive index measured below the gap by 3% on average, while Abbe numbers were about a quarter too high, and absorption near the edge was often only half the measured."}, "notes": ["Coordinates of k are in the reciprocal axes of the conventional cell.", "The remaining notes are on the crystal's structure and ground state.", "Nearly all the compounds of Ra from which the hull is built are copies of like elements' compounds, so a missing competing phase is likelier than usual."], "caution": "The crystal's structure or ground state is in some doubt; see the notes after the results.", "values": {"refractive_index_at_long_wavelengths": 3.72, "electronic_permittivity": 13.9, "refractive_index_at_589_nm": 3.16, "refractive_index_at_589_nm_by_polarisation": {"along b": 3.08, "along c": 3.15, "perpendicular to the bc plane": 3.65}, "birefringence_at_long_wavelengths": 1.38, "birefringence_at_589_nm": 0.57, "abbe_number": null, "onset_of_direct_absorption_at_1_per_μm_eV": 0.75, "onset_above_band_gap_eV": 0.27, "onset_of_direct_absorption_at_10_per_μm_eV": 1.02, "direct_absorption_at_589_nm_per_μm": 29, "efficiency_of_an_ideal_solar_cell_0.5_μm_thick_by_direct_absorption_percent": 11.5}, "structure": {"cell": {"a": 7.432, "b": 4.248, "c": 9.569, "beta": 109.08}, "sites": [["Ra", "2e", 0.1875, 0.25, 0.3833], ["Ra", "2e", 0.2052, 0.25, 0.9602], ["Ga", "2e", 0.5402, 0.25, 0.7536], ["Ge", "2e", 0.652, 0.25, 0.2965], ["N", "2e", 0.8086, 0.25, 0.8279]], "relaxed_in": "r²SCAN+rVV10", "starting_structure": "a calculated one, made by putting other elements into a structure from the Materials Project or the Crystallography Open Database, with its cell estimated from like compounds, by learned potentials and a fit to DFT's volumes"}, "ground_state": {"method": "r²SCAN+rVV10", "program": "dft", "energy_above_hull_meV_per_atom": 0, "magnetic_order": "none"}, "notes_on_the_results": {"notes": ["Every transition is moved up by 0.29 eV, which makes the least direct gap 0.75 eV, as in HSE06. The band gap in HSE06 is 0.47 eV, and without phonons nothing is absorbed between the two.", "The transition across r²SCAN+rVV10's least direct gap, at a point near k = (0.47, 0.42, −0.39), is weak: its Kane energy 2|p|²/m is 0.67 eV, as a mean over polarisations. No transition at that point up to 3.0 eV higher has a mean Kane energy of 1 eV.", "Some polarisation reaches 1 per μm at 0.75 eV, and at 0.99 eV all of them do, a spread of 0.24 eV. The first polarisation lies along b and the last nearly perpendicular to the bc plane, 90° apart.", "Up to 8 eV, the mean ε₂, smoothed by 0.1 eV, has peaks of 12 at 1.3 eV, 9.6 at 2.5 eV and 8.6 at 3.8 eV.", "Light of 589 nm lies above the direct gap, so the index there is the real part of a complex one, which we haven't tested and which can change fast with the wavelength. The mean index doesn't rise from 656 nm to 486, where it is 3.60 and 2.93, so it has no Abbe number.", "Sunlight (AM1.5G) offers 66.8 mA/cm² above the band gap of 0.47 eV, of which a film 500 nm thick on a mirror, with no reflection at its front, absorbs 57.7 by direct transitions. With only the radiative loss of a perfect absorber with that gap, a film's efficiency would be 11.5%.", "The onsets share the error of HSE06's gap. In our tests on 27 semiconductors to which it gave under 1 eV, HSE06 missed the measured gap by 0.2 eV on average.", "The remaining notes are on the crystal's structure and ground state.", "In r²SCAN+rVV10, a gap as narrow as this crystal's is often half the real one, or less."]}, "run_times": {"this_property": ["HSE06 single point with band energies, 3 runs (10 atoms, 48 k-points): from 24 s (bands at 9 k-points) to 48 s (bands at 15 k-points) on 32 vCPUs, summing to 1.9 min.", "r²SCAN+rVV10 single point with independent-particle optics, 2 runs (10 atoms, 120 k-points): 70 s (1 k-point for the optics, 34 empty bands) and 49 min (71 empty bands, k·p interpolation between the k-points) on 4 vCPUs (Intel Xeon).", "Together these used 4.3 vCPU-hours."]}}